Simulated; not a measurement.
{"formula": "La6Te3SeS2", "space_group": "C2/m", "property": "optical response and colour of a metal", "method": {"name": "r²SCAN+rVV10", "program": "dft", "known_error": "In our tests on 21 metals, its reflectance near 633 nm missed the measured one by 4 percentage points in the median, but by 19 to 28 in copper, TiN and AuAl₂, and in an earlier test by 38 in VN."}, "notes": ["The spectrum is that of independent particles, without local fields or spin–orbit coupling. The free electrons' damping isn't calculated, but taken as 0.1 eV. The transitions between bands are smeared by 0.1 eV, and their lifetimes, which would smooth peaks and dips, are left out.", "A reflectance is a flat surface's at normal incidence, and the colour is that of its mirror reflection in daylight. They and ε are means over polarisations. The film is free-standing and has that mean ε, and the sunlight is AM1.5G. The sphere is far smaller than the wavelength, and a value for a range is a mean over photon energy. The dip is the lowest clear local minimum from 390 to 750 nm, and its place is only rough.", "r²SCAN+rVV10 misplaces the f levels of La, so the transitions from or to them are unreliable.", "The lowest plasmon is taken as the first energy at which ε₁ rises through zero with an ε₂ under 2, or under 5 if that zero is sharp. The strongest peak of energy loss can lie far higher. Over 8 eV ε₁ often grazes zero, so the plasmon can be many eV wide, and another zero could have counted. Its energy hasn't been tested against measurement."], "structure": {"cell": {"a": 7.536, "b": 13.052, "c": 7.701, "beta": 109.03}, "sites": [["La", "4i", 0.2294, 0, 0.7126], ["La", "8j", 0.2424, 0.3292, 0.715], ["Te", "2a", 0, 0, 0], ["Te", "4g", 0, 0.3363, 0], ["Se", "2d", 0, 0.5, 0.5], ["S", "4h", 0, 0.1671, 0.5]], "relaxed_in": "r²SCAN+rVV10", "starting_structure": "a calculated one from the Alexandria database"}, "values": {"unscreened_plasma_energy_of_free_electrons_eV": 2.39, "least_unscreened_plasma_energy_over_polarisations_eV": 1.28, "polarisation_of_plasmon_and_onset": "in the direction in which the crystal conducts best", "lowest_plasmon_eV": 11.04, "interband_onset_eV": null, "reflectance_percent": {"450 nm": 19, "550 nm": 16, "633 nm": 31, "650 nm": 38}, "permittivity_at_633_nm": {"ε1": -0.74, "ε2": 2.9}, "dip_in_reflectance": {"wavelength_nm": 510, "reflectance_percent": 15}, "interband_ε2": {"0.5 eV": 79, "0.75 eV": 36, "1 eV": 31, "1.25 eV": 13, "1.5 eV": 6.3, "2 eV": 2.7, "3 eV": 4.1, "5 eV": 7.6}, "plasmonic_quality_−ε1/ε2_at_633_nm": 0.26, "colour_CIELAB": {"L*": 50, "a*": 16, "b*": -1, "C*": 16}, "sunlight_absorbed_by_an_opaque_piece_percent": 51, "daylight_through_a_10_nm_film_percent": 73, "width_of_hyperbolic_range_eV": 0.12, "absorption_of_a_small_sphere_in_water_um2_per_um3": {"400 to 700 nm": 22, "700 to 1350 nm": 15}, "mean_interband_ε2_from_800_to_2500_nm": 29}, "ground_state": {"method": "r²SCAN+rVV10", "program": "dft", "energy_above_hull_meV_per_atom": 3, "magnetic_order": "none"}, "notes_on_the_results": {"notes": ["The free electrons' plasma energy is 2.39 eV (2.8 along b, 2.8 along a and 1.3 perpendicular to the ab plane). The plasmon is given for light polarised in the direction in which the crystal conducts best. That polarisation's ε₁ first rises through zero at 0.29 eV, but with an ε₂ of 88 that is too damped to count as a plasmon. The lowest zero that is sharp, or has little loss, is the plasmon at 11.04 eV.", "Up to 8 eV, the mean ε₂ of the transitions between bands has local peaks of 80 at 0.5 eV and 8.1 at 5.3 eV. For light polarised in the direction in which the crystal conducts best, the ε₂ of the transitions between bands is already over 1 at 0.3 eV, the lowest energy that is looked at, so no onset is given. A clear window, in which it stays under 1 just above the plasmon, is looked for only where the plasmon lies under 5 eV.", "At 633 nm, depending on the polarisation, the reflectance runs from 29 to 33%, a contrast of 3 points by the unrounded values.", "Between 0.5 and 5 eV, a small sphere of it in water absorbs with its most prominent peak at 1.80 eV, where its cross-section for each volume is 58 μm² per μm³ and ε is −2.8 + 2.7i for the polarisation that absorbs most. The sphere's plasmon needs ε₁ near −3.5 and a small ε₂.", "From 0.72 eV to 0.84 eV the crystal is hyperbolic: ε₁ is negative for one polarisation and positive for another, and in both larger in size than ε₂. The loss matters least at 0.80 eV, where ε is −41 + 33i along b and 39 + 30i perpendicular to the ab plane. Its lower end is set by the negative ε₁, and just beyond it ε is −51 + 53i along b. Its upper end is set by the positive ε₁, and just beyond it ε is 38 + 39i perpendicular to the ab plane."]}, "run_times": {"this_property": ["r²SCAN+rVV10 single point with independent-particle optics (12 atoms, 192 k-points, 96-point k-mesh for the optics, 242 bands, k·p interpolation between the k-points): 92 s on 16 vCPUs (AMD EPYC)."]}}